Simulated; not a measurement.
{"formula": "Ba2TiIrO6", "space_group": "Fm-3m", "property": "magnetic ordering temperature, exchange couplings and magnons", "method": {"name": "r²SCAN linear response, with a classical Monte Carlo", "program": "The DFT code and UppASD 6.0.2"}, "notes": ["These values belong to the calculated collinear order, which may well not be the real one, and another order would have others.", "The spins are turned slightly, with all the electrons free to relax, and the energy is mapped on E = −Σ J e·e over pairs of unit vectors, so a positive J favours parallel spins.", "The Curie–Weiss temperature is much rougher than an ordering temperature, and can have the wrong sign where couplings compete.", "A coupling's neighbours are the number of such pairs that an atom of its first site has, on average.", "The values leave out spin–orbit coupling.", "The remaining notes are on the crystal's structure and ground state.", "Without a U, r²SCAN can turn an insulating oxide or halide with moments into a metal.", "The magnetic orders were compared without spin–orbit coupling, which is strong on Ir, and can change which is lowest.", "r²SCAN can give a metal moments that are too large, or that the real one lacks, and can choose the wrong order."], "caution": "Some of these results are doubtful; see the notes after them.", "structure": {"cell": {"a": 8.003}, "sites": [["Ba", "8c", 0.25, 0.25, 0.25], ["Ti", "4a", 0, 0, 0], ["Ir", "4b", 0.5, 0.5, 0.5], ["O", "24e", 0.2475, 0, 0]], "relaxed_in": "r²SCAN", "starting_structure": "a calculated one from the Alexandria database"}, "values": {"curie_temperature_K": 218, "mean_field_temperature_K": 311, "curie_weiss_temperature_K": 311, "model_keeps_the_order": true, "magnon_bandwidth_meV": 236, "spin_wave_stiffness_meV_Å2": 473, "exchange_stiffness_pJ_per_m": 1.5, "mean_spins_with_what_they_induce_μB": {"Ir": 1.0}, "chief_couplings": [{"pair": "Ir–Ir", "distance_Å": 5.66, "neighbours": 12, "J_meV": 8.1}, {"pair": "Ir–Ir", "distance_Å": 8.0, "neighbours": 6, "J_meV": 0.39}, {"pair": "Ir–Ir", "distance_Å": 9.8, "neighbours": 24, "J_meV": -0.8}, {"pair": "Ir–Ir", "distance_Å": 12.65, "neighbours": 24, "J_meV": -0.28}]}, "ground_state": {"method": "r²SCAN", "program": "dft", "energy_above_hull_meV_per_atom": 10, "magnetic_order": "ferromagnetic"}, "notes_on_the_results": {"notes": ["An oxide or a halide without a gap is often a false metal, whose couplings can be far from the real crystal's.", "In this calculation it is a metal.", "All of one atom's couplings add up to: Ir +80.4 meV. The model fades them out between 12 and 24 Å, and each sum is of the faded ones, though the chief couplings are given whole.", "In the model this order is stable against every small turn, so no spiral, canting or other order lies lower.", "Moments this small change their size as they turn, which the model leaves out, so the temperatures may be wrong by a factor of two or more.", "The magnons are from linear spin-wave theory without anisotropy. The higher magnons would be broadened by the electrons' spin flips. The model holds these small moments at a fixed size, so its magnons may be far off.", "The response is on a k-mesh of 729 points, with a smearing of 0.1 eV.", "A metal's distant couplings converge slowly. In our test on 142 metals of up to 16 atoms, by the force theorem, a k-mesh 1.5 times as fine, with the couplings faded out by 36 Å, changed the mean-field temperature by a median 1%. It changed those stiffnesses and magnon speeds that we would give as values by a median 3%, and one in ten by over 14%, and it reversed the order's stability against small turns in 9 of the metals.", "The remaining notes are on the crystal's structure and ground state.", "The gap with spin–orbit coupling isn't given, since it didn't pass our checks.", "The Ir ions lie on a symmetry axis and, by a rough count from the net moment, may have their d level partly filled. Uniform strains that split it led to no clearly lower state, but no run started from a Jahn–Teller distortion that alternates from ion to ion. So r²SCAN could have missed a gap that needs such a distortion, or an order of the orbitals or charges."]}, "run_times": {"this_property": ["r²SCAN single point (10 atoms, 5×5×5 k-mesh, spin-polarised, light settings): 6 s on 4 vCPUs (Intel Xeon).", "r²SCAN single point with exchange couplings (10 atoms, 9×9×9 k-mesh, spin-polarised): 3.3 min on 4 vCPUs (Intel Xeon).", "UppASD, classical Heisenberg Monte Carlo temperature scan with the model's ground state and spin waves (1 spin and 214 couplings per cell, supercells of some thousands of spins): 4.5 min on 2 vCPUs (AMD EPYC).", "Together these used 23 vCPU-minutes."]}}